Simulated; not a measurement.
{"formula": "Y2Ru5Zn5", "space_group": "Pmmm", "property": "Bader charges", "method": {"name": "r²SCAN, with Bader's analysis of the density", "program": "our DFT code", "known_error": "In our tests on over 100 crystals, our DFT code's and VASP's mean charges of an element differed by 0.01 e in the median, and by about 0.3 e at most, in perchlorates, where our DFT code's match a calculation with all the electrons."}, "notes": ["Sites are numbered by element in the order of the structure's list, and are given only where an element's atoms differ by 0.05 e or more.", "A Bader charge is not an oxidation state: in a salt it's usually smaller, and in an alloy it also counts how the atoms share the space.", "Our own script averages the atoms' charges, and gives any maximum of the density on a bond between two like atoms of a non-metal or metalloid to those atoms.", "Electrons between the atoms, as in an electride, count as an atom's unless the density has a maximum there.", "The remaining notes are on the crystal's structure and ground state.", "r²SCAN can give a metal moments that are too large, or that the real one lacks, and can choose the wrong order."], "caution": "The crystal's structure or ground state is in some doubt; see the notes after the results.", "structure": {"cell": {"a": 4.164, "b": 5.158, "c": 9.208}, "sites": [["Y", "1a", 0, 0, 0], ["Y", "1g", 0, 0.5, 0.5], ["Ru", "1d", 0.5, 0, 0.5], ["Ru", "4v", 0.5, 0.2563, 0.2511], ["Zn", "1f", 0.5, 0.5, 0], ["Zn", "2q", 0, 0, 0.3318], ["Zn", "2r", 0, 0.5, 0.1687]], "relaxed_in": "r²SCAN", "starting_structure": "a calculated one from the Alexandria database"}, "values": {"mean_charges_e": {"Y": 1.77, "Ru": -0.66, "Zn": -0.05}, "charges_of_unlike_sites_e": {"Y1": 1.74, "Y2": 1.79, "Ru1": -0.58, "Ru2": -0.67, "Zn1": -0.05, "Zn2": -0.01, "Zn3": -0.09}, "mean_basin_volumes_Å3": {"Y": 15.5, "Ru": 19.6, "Zn": 13.8}}, "ground_state": {"method": "r²SCAN", "program": "our DFT code", "energy_above_hull_meV_per_atom": 73, "magnetic_order": "ferromagnetic", "kind_of_order_is_decided_in_this_method": false}, "notes_on_the_results": {"notes": ["The remaining notes are on the crystal's structure and ground state.", "The magnetic order is undecided, since the lowest states are too close to rank with confidence.", "The ground state leaves out spin–orbit coupling, which is strong on Ru, and can change or remove the moments, and with them the order and any gap."]}, "run_times": {"this_property": ["Our DFT code, r²SCAN single point with Bader charges (12 atoms, 480 k-points, spin-polarised): 74 s on 16 vCPUs (Intel Xeon)."]}}